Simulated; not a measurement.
{"property": "core-level binding energies and their shifts (XPS)", "surface": "Si₀.₅Ge₀.₅(100), with OH on each dimer's Si and H on its Ge, on alternate sides of the row", "species": "RuO4 (ruthenium tetroxide), after a reaction on the surface. It is split into O2Ru (bonded to the surface's Ge and Si), O (bonded to the surface's Si) and O (bonded to the surface's Ge and Si). Within the adsorbate 2 Ru–O bonds opened. Within the slab 1 Si–Si and 2 Ge–Si bonds opened.", "structure_from": "r²SCAN+rVV10 in our DFT code relaxed it, after a search with a learned potential. That search was for the whole adsorbate and met this product on the way, so other products may lie lower, and the barrier to it wasn't calculated. In that functional it lies at -6.95 eV from the clean slab and the free adsorbate.", "series": ["Core levels of the products of the adsorption of compounds of Ru on Si₀.₅Ge₀.₅(100), with OH on each dimer's Si and H on its Ge, on alternate sides of the row, changing the ligands", "Core levels of the products of the adsorption of RuO4 on the hydroxylated (100) faces of Si and Ge, changing the share of Ge", "Core levels of the products of the adsorption of RuO4 on Si₀.₅Ge₀.₅(100), changing how the surface is ended"], "slab": "The slab was cut from the bulk crystal, with 7 atomic layers and an H-capped back. The lowest 2 layers and their H are held. The best arrangements from annealing with the learned potential PET-MAD-S were at most 0.01 eV lower in DFT. Here its cell has 28 Si, 28 Ge, 24 H, 8 O and Ru in all, on 1.22 nm², which makes 0.82 of the added species per nm². The alloy is one random arrangement, with each layer half Ge and every dimer Si–Ge, whereas Ge gathers at a real face.", "definition": "A binding energy is the energy that takes one electron out of that atom's core shell, with the other electrons relaxed and the nuclei held, as in the main line of an X-ray photoelectron spectrum (XPS). It counts from the clean face's vacuum level, with the substrate's own lines held where they are on the clean face, as spectra are aligned in practice. A measured spectrum counts from the sample's Fermi level, and so lies several eV lower, so it's the distances between the lines here, the substrate's included, that compare with one. A shift is this line less the other, so that a positive one is a higher binding energy. Its initial-state part is the change in the depth of the shell's Kohn–Sham level without a hole, and its final-state part is the rest, which is negative where the hole is better screened. Satellites, multiplets and vibrations are left out.", "method": "Plane-wave PAW DFT in VASP 6.6.1, in r²SCAN, HSE06 and PBEsol, all on that one structure, with a cutoff of 450 eV, real-space projectors, Gaussian smearing of 0.05 eV, a shifted 2×2 mesh, and the Coulomb kernel cut off across the vacuum. The PAW files are Si_GW, Ge_d, H, O and Ru. Each energy is the difference of two self-consistent total energies, with and without the hole (ΔSCF). The hole is spherical and has no spin, and the rest of the core is frozen. The runs have no spin. The electron leaves the slab. Our own classical correction turns the thin slab, with a hole in every cell, into a thick solid with one hole. It treats the hole as a charge in a layered dielectric (after Komsa and Pasquarello, Phys. Rev. Lett. 110, 095505, 2013), whose permittivity is the slab's own answer to a field in r²SCAN. With a hole the bands' fillings are held, with few or no empty bands, so VASP's warnings of too few bands and of their order are expected. The energy is minimised until a step gains under 3 meV, or for at most 16 steps (twice, if those still gain over 30), in PBEsol from the ground state's orbitals, and then in each other functional from the last one's. That aims at the state which grows out of the ground state, though where the hole pulls an empty level down, electrons can drift into it. Ge's 3d shell is in the valence, so a hole in its 3p shell stands in for one in 3d. HSE06 took one point of that mesh, plus r²SCAN's change from there to the whole mesh. Charges are Bader's, from critic2, and count the hole's own. They're only a rough guide to a shift, since a hole makes its atom's basin swell, and the border between two atoms of one element moves easily. So a species' gain of Bader electrons overstates what the hole draws from the slab, most of all where its atom is bonded to the surface. A bond here is a distance within about 0.4 Å of the sum of two covalent radii.", "scale": "The calculation gives only differences, so each functional is made to match one measured line of each element, which no shift depends on: Ru 3d5/2 at 280 eV from the Fermi level in ruthenium (as given by the X-Ray Data Booklet), with HSE06 made to match r²SCAN on RuCp2 gas instead; O 1s at 539.9 eV in H2O gas (as given by Ozaki et al., 2016); Si 2p3/2 at 107.1 eV in SiH4 gas (our estimate from the 107.3 eV that Ozaki et al., 2016 give for Si 2p, which we take for the doublet's centre); Ge 3d5/2 at 36.85 eV in GeH4 gas (our estimate from the unresolved doublet's 36.9 eV in Perry and Jolly, 1973, on a later calibration). ", "known_errors": "Our lab check was on bare and ended faces of Si, Ge, diamond and SiC, small organic molecules on Si and Ge, and bare III–V faces. r²SCAN missed 31 measured shifts between two lines of one element in one sample by 0.12 eV on average, or 25% of their mean size (HSE06 by 0.12 eV and PBEsol by 0.14 eV), and by 0.6 at most, and had the right sign in 24 of the 25 of 0.2 eV or more. It missed 6 distances between lines of unlike elements by 0.17 eV on average, or 0.06% (HSE06 by 0.16 eV and PBEsol by 0.24 eV), and by 0.3 at most. In a change of those from one species or surface to another it missed by 0.23 eV, or 25% of the changes' mean size. That met our own marks. It had no case like this one, with such a species on this sort of substrate, so these values' errors may be larger. A transition metal's own line in a compound is less sure: r²SCAN missed 6 measured shifts of Ti, Cr, Fe and Co between gases by 0.45 eV on average, or 18% (HSE06 by 0.30 eV). The scale of Ru is set in a metallic crystal, and carries over to other materials less well. On such scales r²SCAN's binding energies of gases were off from measurements by -0.1 to +0.1 eV for Sn, -1.2 to -0.3 eV for Ti, -1.1 to -0.3 eV for Cr, +0.3 to +0.4 eV for Fe and +0.2 to +0.9 eV for Co (at most 0.3%), and no other element was tested. A distance between such a line and another element's has that error too, and shifts between like compounds should be surer. On the molecules by which we chose the PAW files, r²SCAN's shifts differed on average from those of all-electron PySCF, whose whole core relaxes, by 0.34 eV for Ru (5%; 3 molecules; 0.07 eV in the final-state part alone), 0.03 eV for O (2%; 8 molecules; 0.05 eV in the final-state part alone), 0.18 eV for Si (7%; 6 molecules; 0.11 eV in the final-state part alone) and 0.04 eV for Ge (1%; 5 molecules; 0.10 eV in the final-state part alone). In tests on a few insulators and semiconductors, a line moved by 0.03 eV on average and 0.16 at most with the holes twice as far apart, at the same coverage (21 holes, in PBEsol); by 0.03 eV on average and 0.10 at most with a thicker slab (9 holes, in PBEsol); by 0.01 eV on average and 0.08 at most with a finer k-mesh (15 holes, in PBEsol); by 0.03 eV on average and 0.13 at most with a cutoff of 600 eV and exact projectors (9 holes, in r²SCAN). Between our thin slabs of one compound, the distance of the substrate's own lines from each other varies by up to about 0.4 eV (0.7 in SrTiO₃). No shift of a surface species from a free molecule was checked against measurements, and such a one also has the error of the face's vacuum level. The lines are for this coverage, and include the field of the species in the other cells. In three PBEsol tests outside metals, a quarter of the coverage moved a line by 0.14 to 0.37 eV, or 14 to 27% of the species' change to the vacuum level. A line also depends on its structure: bonds 0.02 Å shorter moved one molecule's Hf 4f by 0.22 eV.", "not_calculated": "The lines of 1 further sort of atom in or beside the species.", "substrate": {"about": "Its own lines are of a hole on one atom near the clean slab's middle, which is only 6 Å under its outermost atoms, moved by their initial-state shifts to the mean of that element's atoms there.", "binding_energy_eV": {"Si 2p3/2": {"r²SCAN": 103.64, "HSE06": 103.74, "PBEsol": 103.76}, "Ge 3d5/2": {"r²SCAN": 33.32, "HSE06": 33.42, "PBEsol": 33.37}}, "standard_deviation_of_those_atoms'_levels_in_r²SCAN_eV": {"Si": 0.15, "Ge": 0.1}, "electronic_permittivity_in_the_slab's_middle_in_r²SCAN": 12.2, "change_of_the_vacuum_level_from_the_clean_face's_in_r²SCAN_eV": 0.5}, "lines": [{"line": "Ru 3d5/2", "atom": "Ru1", "which_is": "Ru in O3Ru, bonded to 3 O, and to Ge of the surface", "atoms_like_it_with_itself": 1, "bond_lengths_ang": {"O": [1.65, 1.96, 2.22], "surface Ge": [2.44]}, "height_over_the_clean_face's_outermost_heavy_atom_ang": 0.0, "doubt": "Its energy was slow to settle, probably as electrons drifted into a level that the hole pulls down. So every functional's value may include some or all of that transfer, and a measured line may be split, or lie higher. ", "binding_energy_eV": {"r²SCAN": 285.84, "HSE06": 286.24, "PBEsol": 285.49}, "shifts": [{"from": "free RuO4's Ru bonded to 4 O", "eV": {"r²SCAN": -9.81, "HSE06": -9.97, "PBEsol": -9.36}, "initial-state_part_in_r²SCAN_eV": -6.48, "final-state_part_in_r²SCAN_eV": -3.33}], "in_r²SCAN": {"bader_charge_without_and_with_the_hole_e": [1.03, 0.77], "species'_gain_of_bader_electrons_with_the_hole": 0.87, "correction_for_the_hole's_images_already_included_eV": 2.27}}, {"line": "O 1s", "atom": "O2", "which_is": "O in O3Ru, bonded to Ru, and to 2 Si of the surface", "atoms_like_it_with_itself": 1, "bond_lengths_ang": {"Ru": [2.22], "surface Si": [1.69, 1.71]}, "height_over_the_clean_face's_outermost_heavy_atom_ang": -1.5, "binding_energy_eV": {"r²SCAN": 536.34, "HSE06": 536.32, "PBEsol": 536.35}, "shifts": [{"from": "free RuO4's O bonded to Ru", "eV": {"r²SCAN": -2.98, "HSE06": -3.06, "PBEsol": -3.07}, "initial-state_part_in_r²SCAN_eV": -1.57, "final-state_part_in_r²SCAN_eV": -1.41}], "in_r²SCAN": {"bader_charge_without_and_with_the_hole_e": [-1.58, -0.98], "species'_gain_of_bader_electrons_with_the_hole": 0.34, "correction_for_the_hole's_images_already_included_eV": 2.34}}, {"line": "O 1s", "atom": "O3", "which_is": "O, bonded to Si and Ge of the surface", "atoms_like_it_with_itself": 1, "bond_lengths_ang": {"surface Si": [1.63], "surface Ge": [1.81]}, "height_over_the_clean_face's_outermost_heavy_atom_ang": -0.9, "binding_energy_eV": {"r²SCAN": 534.94, "HSE06": 534.89, "PBEsol": 534.98}, "shifts": [{"from": "free RuO4's O bonded to Ru", "eV": {"r²SCAN": -4.38, "HSE06": -4.49, "PBEsol": -4.43}, "initial-state_part_in_r²SCAN_eV": -2.92, "final-state_part_in_r²SCAN_eV": -1.46}], "in_r²SCAN": {"bader_charge_without_and_with_the_hole_e": [-1.46, -0.88], "species'_gain_of_bader_electrons_with_the_hole": 0.39, "correction_for_the_hole's_images_already_included_eV": 2.35}}, {"line": "O 1s", "atom": "O4", "which_is": "O in O3Ru, bonded to Ru, and to Si of the surface", "atoms_like_it_with_itself": 1, "bond_lengths_ang": {"Ru": [1.96], "surface Si": [1.62]}, "height_over_the_clean_face's_outermost_heavy_atom_ang": 0.1, "doubt": "Its energy was slow to settle, probably as electrons drifted into a level that the hole pulls down. So every functional's value may include some or all of that transfer, and a measured line may be split, or lie higher. ", "binding_energy_eV": {"r²SCAN": 534.9, "HSE06": 534.86, "PBEsol": 535.02}, "shifts": [{"from": "free RuO4's O bonded to Ru", "eV": {"r²SCAN": -4.42, "HSE06": -4.52, "PBEsol": -4.4}, "initial-state_part_in_r²SCAN_eV": -2.84, "final-state_part_in_r²SCAN_eV": -1.58}], "in_r²SCAN": {"bader_charge_without_and_with_the_hole_e": [-1.31, -0.81], "species'_gain_of_bader_electrons_with_the_hole": 0.44, "correction_for_the_hole's_images_already_included_eV": 2.48}}, {"line": "O 1s", "atom": "O5", "which_is": "O in O3Ru, bonded to Ru", "atoms_like_it_with_itself": 1, "bond_lengths_ang": {"Ru": [1.65]}, "height_over_the_clean_face's_outermost_heavy_atom_ang": 1.2, "doubt": "Its energy was slow to settle, probably as electrons drifted into a level that the hole pulls down. So every functional's value may include some or all of that transfer, and a measured line may be split, or lie higher. ", "binding_energy_eV": {"r²SCAN": 534.68, "HSE06": 534.72, "PBEsol": 534.87}, "shifts": [{"from": "free RuO4's O bonded to Ru", "eV": {"r²SCAN": -4.64, "HSE06": -4.66, "PBEsol": -4.54}, "initial-state_part_in_r²SCAN_eV": -1.65, "final-state_part_in_r²SCAN_eV": -2.99}], "in_r²SCAN": {"bader_charge_without_and_with_the_hole_e": [-0.65, -0.47], "species'_gain_of_bader_electrons_with_the_hole": 0.72, "correction_for_the_hole's_images_already_included_eV": 2.37}}, {"line": "Si 2p3/2", "atom": "Si6", "which_is": "surface Si bonded to O and Si, and to 2 O of the species", "atoms_like_it_with_itself": 1, "bond_lengths_ang": {"O": [1.63], "Si": [2.29], "species O": [1.62, 1.69]}, "height_over_the_clean_face's_outermost_heavy_atom_ang": -1.1, "binding_energy_eV": {"r²SCAN": 105.67, "HSE06": 105.71, "PBEsol": 105.54}, "shifts": [{"from": "the substrate's own line", "eV": {"r²SCAN": 2.04, "HSE06": 1.98, "PBEsol": 1.78}, "initial-state_part_in_r²SCAN_eV": 0.79, "final-state_part_in_r²SCAN_eV": 1.25}], "in_r²SCAN": {"bader_charge_without_and_with_the_hole_e": [2.17, 2.02], "correction_for_the_hole's_images_already_included_eV": 2.38}}, {"line": "Ge 3d5/2", "atom": "Ge7", "which_is": "surface Ge bonded to H, Si and Ge, and to Ru of the species", "atoms_like_it_with_itself": 1, "bond_lengths_ang": {"H": [1.55], "Si": [2.38], "Ge": [2.44], "species Ru": [2.44]}, "height_over_the_clean_face's_outermost_heavy_atom_ang": -1.4, "binding_energy_eV": {"r²SCAN": 33.43, "HSE06": 33.57, "PBEsol": 33.46}, "shifts": [{"from": "the substrate's own line", "eV": {"r²SCAN": 0.12, "HSE06": 0.15, "PBEsol": 0.09}, "initial-state_part_in_r²SCAN_eV": -0.09, "final-state_part_in_r²SCAN_eV": 0.21}], "in_r²SCAN": {"bader_charge_without_and_with_the_hole_e": [0.25, -0.12], "correction_for_the_hole's_images_already_included_eV": 2.35}}, {"line": "Si 2p3/2", "atom": "Si8", "which_is": "surface Si bonded to 2 Si and Ge, and to O of the species", "atoms_like_it_with_itself": 1, "bond_lengths_ang": {"Si": [2.36, 2.41], "Ge": [2.37], "species O": [1.71]}, "height_over_the_clean_face's_outermost_heavy_atom_ang": -2.8, "binding_energy_eV": {"r²SCAN": 104.73, "HSE06": 104.84, "PBEsol": 104.74}, "shifts": [{"from": "the substrate's own line", "eV": {"r²SCAN": 1.09, "HSE06": 1.11, "PBEsol": 0.97}, "initial-state_part_in_r²SCAN_eV": 0.77, "final-state_part_in_r²SCAN_eV": 0.32}], "in_r²SCAN": {"bader_charge_without_and_with_the_hole_e": [0.74, -0.11], "correction_for_the_hole's_images_already_included_eV": 2.25}}, {"line": "Si 2p3/2", "atom": "Si9", "which_is": "surface Si bonded to O, Si and Ge, and to O of the species", "atoms_like_it_with_itself": 1, "bond_lengths_ang": {"O": [1.64], "Si": [2.37], "Ge": [2.37], "species O": [1.63]}, "height_over_the_clean_face's_outermost_heavy_atom_ang": -1.4, "binding_energy_eV": {"r²SCAN": 104.9, "HSE06": 104.97, "PBEsol": 104.85}, "shifts": [{"from": "the substrate's own line", "eV": {"r²SCAN": 1.26, "HSE06": 1.23, "PBEsol": 1.09}, "initial-state_part_in_r²SCAN_eV": 0.46, "final-state_part_in_r²SCAN_eV": 0.8}], "in_r²SCAN": {"bader_charge_without_and_with_the_hole_e": [1.89, 1.21], "correction_for_the_hole's_images_already_included_eV": 2.31}}], "agreement_of_the_functionals": {"shifts_whose_sign_they_agree_on": 8, "shifts_whose_sign_they_disagree_on": 0, "other_shifts_within_0.1_eV_of_zero_in_one_or_more": 1, "their_mean_span": "0.19 eV, or 5% of the shifts' mean size"}, "clean_face's_top_atoms'_binding_energies_in_r²SCAN_eV": ["O bonded to H and Si, 0.0 Å deep: 536.54", "Si bonded to O and 3 Ge, 1.5 Å deep: 104.56", "Ge bonded to H, 2 Ge and Si, 1.5 Å deep: 33.49", "Si bonded to O, Si and 2 Ge, 1.6 Å deep: 104.53", "Si bonded to O, 2 Si and Ge, 1.6 Å deep: 104.51", "Ge bonded to H, 2 Si and Ge, 1.6 Å deep: 33.48", "Ge bonded to H and 3 Si, 1.6 Å deep: 33.52", "Ge bonded to Si and 3 Ge, 2.7 Å deep: 33.27"], "structure": {"about": "In Å, with z along the outward normal. The atoms with lines are numbered, and the rest of the species and the slab's nearest atoms follow.", "cell_ang": [[11.067, 0.0, 0.0], [0.0, 11.067, 0.0], [0.0, 0.0, 22.0]], "atoms": ["Ru1 0.00 0.00 0.00", "O2 -1.08 1.21 -1.52", "O3 2.22 2.14 -0.85", "O4 -1.90 -0.46 0.09", "O5 1.06 0.27 1.24", "Si6 -2.53 0.48 -1.07", "Ge7 0.86 -1.80 -1.41", "Si8 -0.44 2.18 -2.77", "Si9 3.31 1.08 -1.42", "H 1.70 -2.75 -0.53", "O -3.61 1.59 -0.57", "O 4.02 0.35 -0.13", "Ge 1.08 3.43 -1.45", "H 3.41 0.19 0.61", "H -3.64 1.85 0.36", "Si -3.45 -0.66 -2.83", "Si 0.85 0.79 -4.19", "Si 2.27 -0.51 -2.83", "Ge 4.92 2.29 -2.68", "Si -1.94 3.57 -4.04", "Ge -0.65 -3.24 -2.69", "H 0.44 3.93 -0.15", "H -4.73 -2.06 -0.16", "Ge 2.30 5.03 -2.75", "Ge -4.31 -2.49 -1.57", "H -2.01 -3.94 0.70", "H 3.18 -3.97 0.17"]}, "run_times": ["the ground state of a slab in VASP, in PBEsol and then r²SCAN, with its answer to a field (89 atoms): 917 s on 16 vCPUs (AMD EPYC).", "the ground state of a slab in VASP, in PBEsol and then r²SCAN and then HSE06 (89 atoms): 1,747 s on 16 vCPUs (AMD EPYC).", "a core hole of a slab in VASP, in PBEsol and then r²SCAN, 9 runs (89 atoms): 310 to 622 s each on 16 vCPUs (AMD EPYC, Intel Xeon).", "a core hole of a slab in VASP, in PBEsol and then r²SCAN and then HSE06, 9 runs (89 atoms): 734 to 1,535 s each on 16 vCPUs (AMD EPYC, Intel Xeon)."]}